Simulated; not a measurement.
{"formula": "Mg14CoMnO16", "space_group": "P4/mmm", "property": "relaxed structure and formation energy", "method": {"name": "r²SCAN+U (U = 2.3 eV on Co and 1.7 eV on Mn)", "program": "dft", "known_error": "On oxides and halides with a U in our tests, it missed measured formation enthalpies by 0.03 eV per atom and volumes by 1% on average. Its competing phases and elements may have used any of our builds. Put on one zero, their energies agreed within 0.13 meV per atom in nine of ten, but about one magnetic run in fifty ended in another state."}, "notes": ["A learned potential took the relaxation's first steps, and DFT finished it. No distortion of lower symmetry was looked for, except any that an order of spins or orbitals brings, so the crystal may be unstable against one.", "The hull is built from a list of measured and predicted phases of these elements, in the same method. Most of those were relaxed by a learned potential and then loosely by DFT, which in a few left the potential's cell as it was.", "The energies of the metals with a U, and of O₂, F₂ and Cl₂, each have a shift that is fitted to measured formation enthalpies.", "A label such as Mg1 counts that element's sites, in the structure's order.", "The formation energy is relative to hcp Mg, Co's fitted energy, Mn's fitted energy and O₂'s fitted energy.", "The relaxed crystal is itself among the listed phases, one from the Materials Project.", "In our tests on oxides, the gap in r²SCAN with a U missed measured ones by 0.5 eV on average, and was about as often too wide as too narrow.", "r²SCAN+U can choose the wrong magnetic order, or give one to a crystal that really has none."], "caution": "Some of these results are doubtful; see the notes after them.", "structure": {"cell": {"a": 8.454, "c": 4.227}, "sites": [["Mg", "2e", 0, 0.5, 0.5], ["Mg", "4k", 0.2488, 0.2488, 0.5], ["Mg", "4l", 0.2497, 0, 0], ["Mg", "4n", 0.2477, 0.5, 0], ["Co", "1b", 0, 0, 0.5], ["Mn", "1d", 0.5, 0.5, 0.5], ["O", "1a", 0, 0, 0], ["O", "1c", 0.5, 0.5, 0], ["O", "2f", 0, 0.5, 0], ["O", "4j", 0.2499, 0.2499, 0], ["O", "4m", 0.2519, 0, 0.5], ["O", "4o", 0.2428, 0.5, 0.5]], "relaxed_in": "r²SCAN+U (U = 2.3 eV on Co and 1.7 eV on Mn)", "before_relaxation": {"source": "a calculated one from the Materials Project", "space_group": "P4/mmm", "cell": {"a": 8.54, "c": 4.294}, "sites": [["Mg", "2e", 0, 0.5, 0.5], ["Mg", "4k", 0.2492, 0.2492, 0.5], ["Mg", "4l", 0.2479, 0, 0], ["Mg", "4n", 0.2477, 0.5, 0], ["Co", "1b", 0, 0, 0.5], ["Mn", "1d", 0.5, 0.5, 0.5], ["O", "1a", 0, 0, 0], ["O", "1c", 0.5, 0.5, 0], ["O", "2f", 0, 0.5, 0], ["O", "4j", 0.2504, 0.2504, 0], ["O", "4m", 0.2502, 0, 0.5], ["O", "4o", 0.2425, 0.5, 0.5]]}}, "values": {"formation_energy_eV_per_atom": -2.859, "energy_above_hull_meV_per_atom": 9, "band_gap_eV": 2.32, "density_g_per_cm3": 3.9, "volume_Å3_per_atom": 9.44, "magnetic_order": "antiferromagnetic", "kind_of_order_is_decided_in_this_method": true, "net_moment_μB_per_formula_unit": 0.0, "dimensions_of_bonding": 3, "is_polar": false, "nearest_neighbours_Å": {"Mg–O": 2.05, "Co–O": 2.11, "Mn–O": 2.11}, "neighbours": {"Mg1": "6 O (2 at 2.05, 2 at 2.10 and 2 at 2.11 Å) [MgO₆ octahedron]", "Mg2, Mg3 and Mg4": "6 O at 2.09 to 2.13 Å [MgO₆ octahedron]", "Co": "6 O (2 at 2.11 and 4 at 2.13 Å) [CoO₆ octahedron]", "Mn": "6 O (2 at 2.11 and 4 at 2.17 Å) [MnO₆ octahedron]", "O1": "4 Mg at 2.11 Å and 2 Co at 2.11 Å", "O2": "2 Mn at 2.11 Å and 4 Mg at 2.13 Å", "O3 and O4": "6 Mg at 2.09 to 2.12 Å", "O5": "5 Mg (3 at 2.10 and 2 at 2.11 Å) and 1 Co at 2.13 Å", "O6": "5 Mg (1 at 2.05, 2 at 2.11 and 2 at 2.12 Å) and 1 Mn at 2.17 Å"}, "shortest_distances_of_other_pairs_Å": {"Mg–Co": 2.97, "Mg–Mg": 2.98, "Mg–Mn": 3.0}, "lowest_mixture_of_other_formulas": [{"formula": "MgO", "space_group": "Fm-3m", "share_of_atoms": 0.75, "formation_energy_eV_per_atom": -3.047, "structure_is_from": "the Materials Project"}, {"formula": "Mg3CoO4", "space_group": "Pm-3m", "share_of_atoms": 0.167, "formation_energy_eV_per_atom": -2.597, "structure_is_from": "the Materials Project"}, {"formula": "Mn3O4", "space_group": "I4_1/amd", "share_of_atoms": 0.073, "formation_energy_eV_per_atom": -2.061}, {"formula": "Co", "share_of_atoms": 0.01}], "energy_above_that_mixture_meV_per_atom": 9}, "notes_on_the_results": {"notes": ["Through its 6 O, each Mg shares edges with 10 to 12 Mg, 0 to 2 Co and 0 to 2 Mn, and corners with 2 to 6 Mg (Mg–O–Mg 177 to 180°), 0 to 2 Co and 0 to 2 Mn. Through its 6 O, Co shares edges with 12 Mg, and corners with 4 Mg and 2 Co (Co–O–Co 180°). Through its 6 O, Mn shares edges with 12 Mg, and corners with 4 Mg and 2 Mn (Mn–O–Mn 180°).", "Another structure of this formula, one from the Materials Project in space group Pmmm, lies 1 meV per atom below the crystal, which counts as a tie, and has nearly the same volume.", "The lowest calculated mixture of competing phases rests on the fitted energy of Co, with which that metal's compounds are usually off by 0.1 eV for each of its atoms, and seldom by over 0.3. Alloys and other metal-rich compounds of Co are left out in r²SCAN+U, and one of them might lower the mixture.", "Occupations of the d shells' natural orbitals, out of 1 for each spin, with U = 2.3 eV on Co and 1.7 eV on Mn: Co, majority 1.00 × 4, 0.99 and minority 0.99 × 2, 0.14, 0.13, 0.05; Mn, majority 1.00 × 4, 0.99 and minority 0.12, 0.10, 0.04 × 3.", "The electrons with a U may settle in several states, and this is the lowest that a search found in this cell. The orbitals with a U have less symmetry than the starting structure, and the atoms were free to follow.", "Whether the band gap is direct is left open, since the calculated cell, of 64 atoms, is nearly 32 copies of a smaller one, whose bands it folds together."]}, "run_times": {"relaxation_and_ground_state": ["The learned potential PET-OMat, first guess at the structure, which DFT may not use (32 atoms): 11 s on 4 vCPUs (AMD EPYC).", "r²SCAN+U single point, 3 runs (32 atoms, 32 k-points, spin-polarised): 52 to 66 s each on 4 vCPUs (AMD EPYC), summing to 3.0 min.", "r²SCAN+U search for the lowest filling of the orbitals, 2 runs (spin-polarised, light settings): 35 s (64 atoms, 4 k-points) and 4.9 min (32 atoms, 8 k-points) on 4 vCPUs (AMD EPYC).", "r²SCAN+U single point, 3 runs (32 atoms, 32 k-points, spin-polarised): 36 to 39 s each on 4 vCPUs (AMD EPYC), summing to 1.9 min.", "r²SCAN+U single point, 12 runs (spin-polarised): from 9 s (32 atoms, 32 k-points, light settings) to 51 s (128 atoms, 8 k-points, light settings) on 16 vCPUs (AMD EPYC), summing to 4.0 min.", "r²SCAN+U relaxation, 4 runs (spin-polarised): from 17 s (32 atoms, 32 k-points, 5 steps) to 2.5 min (64 atoms, 96 k-points, 5 steps) on 16 vCPUs (AMD EPYC), summing to 3.8 min.", "r²SCAN+U single point with band energies, 2 runs (64 atoms, 96 k-points, spin-polarised): 86 s (bands at 33 k-points) and 1.8 min (bands at 47 k-points) on 16 vCPUs (AMD EPYC).", "Together these used 3.6 vCPU-hours."]}}